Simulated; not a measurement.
{"formula": "YbAuZn", "space_group": "Pnma", "property": "orbital make-up of the electronic states", "method": {"name": "r²SCAN, with Löwdin's projections of the states", "program": "our DFT code", "known_error": "In our tests on 61 crystals, our DFT code and VASP agreed within 0.05 eV on a centre and 1 point on a share nine times in ten, but another choice of orbitals often changes a share by 10 to 60% of itself, and typically moves a centre by 0.1 eV, or by 0.3 for an early metal's d and 0.7 for a metal's p."}, "notes": ["Our DFT code projects the states on free atoms' orbitals, made orthogonal by Löwdin's method, and our own script averages over energy, so counts and shares are approximate.", "A shell's centre is the mean energy of the middle 80% of its filled states, over all its element's atoms, and its marks are the means around their 10% and 90% points. Its count includes its share of the bonds, so a formally empty shell has one too.", "In our tests against measurement (in arXiv:1505.05245 and arXiv:2007.11150), r²SCAN put the d states of Zn and Cd 1.6 to 3.2 eV too high.", "Energies are from the Fermi level, and states are counted down to −12 eV, or −17 for Yb 5d and Zn 3d. A shell may have gaps between its marks, so its centre is a mean and needn't be a level. Weight in a distant band can pull a mark far out, and the centre too.", "Densities of states are of both spins, and are converged to about 5%, except beside narrow peaks and in dips. Those at the Fermi level are averaged over about 0.1 eV, so beside a steep edge they take in its tail.", "The rest of the states lies in shells that aren't named, such as most elements' outer s, or in no orbital, as between the atoms. Most metals' empty p shells aren't projected on, so their neighbours' counts and shares take in part of that weight.", "The d shell of Yb is wide enough to take in part of the neighbours' states, so its weight in the filled states and at the Fermi level can be too high.", "These states are calculated without spin–orbit coupling, which would split Au 5d and Yb 4f.", "The remaining notes are on the crystal's structure and ground state.", "r²SCAN binds trivalent Yb too weakly, by about 0.6 eV for each Yb atom beyond its usual error, and divalent YbCl₂ by 0.4, in our tests against measurement. It also puts Yb's filled 4f levels too high, which narrows the gap of a compound of divalent Yb or closes it."], "caution": "The crystal's structure or ground state is in some doubt; see the notes after the results.", "values": {"filled_shells": {"Yb 5d": {"electrons_per_atom": 2.2, "centre_eV": -3.22, "lower_mark_eV": -6.9, "upper_mark_eV": -0.4}, "Yb 4f": {"electrons_per_atom": 13.7, "centre_eV": -0.39, "lower_mark_eV": -0.5, "upper_mark_eV": -0.3}, "Au 5d": {"electrons_per_atom": 9.6, "centre_eV": -5.12, "lower_mark_eV": -6.3, "upper_mark_eV": -4.4}, "Zn 3d": {"electrons_per_atom": 10.0, "centre_eV": -7.57, "lower_mark_eV": -7.7, "upper_mark_eV": -6.9}}, "states_at_the_fermi_level_per_eV_per_atom": 0.77, "mean_states_per_eV_per_atom_in_ranges_from_the_fermi_level": {"−1.5 to 0 eV": 3.39, "−0.3 to 0 eV": 1.29, "0 to 0.3 eV": 0.72, "0 to 1.5 eV": 0.53}, "shares_at_the_fermi_level_percent": {"Yb 4f": 35, "Yb 5d": 34, "Au 5d": 3, "the rest": 29}, "states_at_the_fermi_level_per_eV_per_atom_of_its_element": {"Yb 5d": 0.79, "Yb 4f": 0.81, "Au 5d": 0.06, "Zn 3d": 0.006}}, "structure": {"cell": {"a": 7.013, "b": 4.476, "c": 7.782}, "sites": [["Yb", "4c", 0.0092, 0.25, 0.2002], ["Au", "4c", 0.2825, 0.25, 0.9028], ["Zn", "4c", 0.1777, 0.25, 0.5769]], "relaxed_in": "r²SCAN", "starting_structure": "a calculated one from the Materials Project"}, "ground_state": {"method": "r²SCAN", "program": "our DFT code", "energy_above_hull_meV_per_atom": 0, "magnetic_order": "none"}, "notes_on_the_results": {"notes": ["Within 1.5 eV of the Fermi level the density of states, per eV and atom and averaged over about 0.1 eV, is highest (20.35) at −0.40 eV. It stays above half of that from −0.47 to −0.28 eV. Within 1.5 eV of the Fermi level it is lowest (0.23) at the lower end of that range.", "The remaining notes are on the crystal's structure and ground state.", "Spin–orbit coupling takes the ground state's density of states at the Fermi level from 0.77 to 1.20 per eV per atom. So large a change may come from a sharp peak, and is then unreliable."]}, "run_times": {"this_property": ["Our DFT code, r²SCAN single point with density of states (12 atoms, 200 k-points, 1,350-point k-mesh for the density of states): 49 s on 16 vCPUs (AMD EPYC)."]}}